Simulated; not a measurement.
{"defect": "a dangling bond on Si, backed by three Si (a centre of the Pb family)", "passivant": "F", "place": "0.9 Å into the Si from interface 2, Si(110) under SiO₂", "stack": "SiO₂ on Si(110)", "series": ["one dangling bond's passivants (at H125, a dangling bond on Si, backed by three Si (a centre of the Pb family)) in a stack of SiO₂ on Si(110), by the passivant", "F on the dangling bonds in a stack of SiO₂ on Si(110)", "F, at the dangling bond that H125 leaves in a stack of SiO₂ on Si(110), and in stacks of the same bonding, by the channel's share of Ge"], "model": "The clean cell has 231 atoms and is 10.9 × 11.5 Å in the plane. It repeats 19 Å of Si and 12 Å of amorphous SiO₂, with no vacuum. In the plane the Si has r²SCAN's lattice constant (a = 5.444 Å). The film is one small, fully bonded network of about 2.3 g/cm³, which stands in for the glass. The channel's atoms with one, two and three bonds to O number 10, 1 and 0 at interface 1, and 10, 0 and 0 at interface 2. The cell is one of 48 networks that were annealed by switching bonds under a model of springs, with six H atoms on chosen sorts of site. The learned potential PET-MAD relaxed the lowest, and r²SCAN chose among eight for a low energy, a clean gap, a small field in the channel and a usual density. The cell was aged until 47 anneals and pushes with PET-MAD proposed nothing that r²SCAN put 0.01 eV lower. r²SCAN then relaxed its atoms and its period. A real interface has many local structures, and this is only one.", "method": "Plane-wave PAW DFT in our DFT code, with waves that fade out about a cutoff of 510 eV and end at 561, the one k-point (¼, ¼, ¼) and 0.01 eV of Gaussian smearing. The meta-GGA r²SCAN and the screened hybrid HSE06 each relaxed all the atoms, at a fixed lattice. The learned potential PET-MAD, which knows no charge, relaxed 10 starts of the bare defect and 40 with the passivant, and proposed their forms. Rough neutral single points, and then the relaxed states' orbitals, suggested which charges could be stable with the Fermi level between about -1.6 and 2.7 eV on HSE06's scale below. No charge past ±4 was tried, nor past ±2 in a cell that differs from the clean one only by an O atom or an added H. r²SCAN relaxed the likeliest forms, and any that were built by rule, with the charge +1, 0 or −1 when bare and 0 with the passivant. In each charge that the passivated one held, it also relaxed any new form among the lowest two that another learned potential found from those forms and 32 or more distortions. For the passivated defect that search had two rounds, whose starts and forms are counted together, repeats included. The second had more and other distortions, and handed up to twice as many forms to r²SCAN. HSE06 relaxed the lowest of them, and further starts. Each charge's lowest state was then solved again with a free spin and a search for lower electronic states. A charge counts only if it stays at the defect, and its periodic images are removed by this study's own solution of Komsa and Pasquarello's model for layered dielectrics. The single points are only of the charges that HSE06 holds. So small a cell can't show a shallow level. A layer's band edges are calculated apart, in the same functional on a k-mesh, and lined up by the potential at its inner atoms. They are the bulk material's, and lack a thin layer's confinement, though a monolayer's are those of the lone sheet. A crystal's have r²SCAN's shift from spin–orbit coupling, which nothing else has, and a glass's lie in the tails of its bands. No energy has vibrations or temperature.", "known_errors": "Against 10 measured activation energies of H₂'s reaction with dangling bonds and of the H's loss, with zero-point terms, HSE06 was 0.35 eV off on average (16% of their size). That missed our marks, but beat predicting no change between like cases. The others' mean misses were: HISS 0.36 eV (17%), r²SCAN 0.39 eV (18%). At the Si and Ge of a channel, its barriers counted from H₂ in the gas were on average 0.33 eV too low (21%), and its energies to free an H atom 0.48 eV too high (18%). Some of the measured barriers count from H₂ dissolved in the oxide, which could move that first error by 0.1 eV (6%) either way. Those are all in Si, SiGe, SiC or SiO₂, and no other material's, passivant's or step's energy was checked. r²SCAN's anharmonic X–H stretches were on average 2.6% from 12 measured ones, some of them on free surfaces. That failed our check, as it did no better between like cases than predicting no change. Against 10 measured levels of dangling bonds at Si and SiC under SiO₂, HSE06 was 0.58 eV off on average (28% of the gap). That failed our check, as it did no better between like cases than predicting no change. On Si its +1/0 levels were on average 0.31 eV too low (28%), and its 0/−1 levels 0.13 eV too high (12%). On SiC those of a C adatom over a second-layer C, which may not be the measured centre, were 2.01 eV too high (62%). Against 46 measured levels of main-group defects in bulk crystals, placed in the middle of such stacks' channels, HSE06 gave a value for 43, and was 0.13 eV off on average (7% of the gap). That missed our marks, but beat predicting no change between like cases. Against 24 measured levels of transition metals placed likewise, HSE06 was 0.18 eV off on average (13% of the gap). That passed our check. Against 9 measured levels in insulators, which are less surely assigned, HSE06 gave a value for 7, and was 0.54 eV off on average (8% of the insulator's calculated gap), mostly too low. That missed our marks, but beat predicting no change between like cases. Against 36 measured valence offsets at insulators, HSE06 was 0.73 eV off on average (36% of their size), mostly too low. That missed our marks, but beat predicting no change between like cases. HSE06's isotropic hyperfine couplings were a median of 22% from 9 measured ones. That missed our marks, but beat predicting no change between like cases. This stack's HSE06 barrier for holes from Si into amorphous SiO₂, as a mean over its interfaces, is 0.91 eV (20%) under the median of 4 laboratories' measurements. This stack's HSE06 barrier for electrons from the valence edge of Si into amorphous SiO₂, as a mean over its interfaces, is 0.33 eV (8%) under the median of 2 laboratories' measurements. A 4×4 k-mesh moved r²SCAN's formation energies of seven defects by up to 0.03 eV (about 1%) in a stack on Si that is 12 Å wide, and a Si vacancy's by 0.18 eV (about 5%) in one of 11 Å. The search for forms had one round unless the method says two, and it can miss a lower one, above all in a glass. After one round, a harder search put some charge over 0.1 eV lower in r²SCAN in 18 of 70 random defects, by 0.55 eV on average (19% of those formation energies) and up to 1.3. After two, a third round did so in 8 of 50 others, by 0.47 eV on average (23% of those formation energies) and up to 1.0. A state with fewer than two unpaired electrons had our DFT code's light search for lower electronic states, and its standard one lowered none of 180 such states. In 139 defects, VASP's r²SCAN levels on the same structures differed by 0.02 eV on average (0.8% of the first layer's HSE06 gap). In 73 cases drawn at random, a wider search from another seed found a passivated form over 0.1 eV lower in r²SCAN for 21, by up to 3.44 eV (74% of its binding energy). In 69 cases, VASP's r²SCAN binding energy on the same structures differed by 0.03 eV on average (0.5%).", "notes": ["The stack was built round an H atom at this site, so a larger passivant may have less room than one that was there as the insulator grew.", "In each charge the search preferred forms in which the passivant stays as a cap on that atom. One with other bonds can be lower.", "The lone interstitial: In HSE06's charge +1 it brings the new bonds Si64–F232 and Si80–F232. In HSE06's charge −1 it brings the new bond Si80–F232.", "Bare: At a level outside the gap of Si, one of the two charges would in time give its carrier to those bands. It stays at the defect here, since this thin cell's gap is wider or its own atoms hold it.", "With the passivant: No other charge was run, as no form had an orbital at the defect that could take one in that range. This cell can't show a shallow level."], "conventions": "Edges, levels and orbitals count from each functional's own valence edge of Si, where that layer comes nearest to the bare defect, though a lone interstitial inside that layer counts from the edge at its own place. A built-in field makes that edge vary with depth, which moves any energy that changes the charge. A binding energy is what it takes to remove the passivant, and a reaction energy is negative where passivation gives energy off. An energy at an edge or at mid-gap has the Fermi level there in Si, and each defect in its lowest held charge. Atoms keep their numbers in the clean stack, added ones follow those, and z runs across the layers. Each near atom is at its periodic image nearest the defect, so a bond may cross the cell's edge. An IAO charge is an atom's charge in our DFT code's intrinsic atomic orbitals.", "band_edges_eV": {"HSE06": {"Si": {"valence": 0.0, "conduction": 1.13}, "amorphous SiO₂": {"valence": -3.6, "conduction": 3.87}}, "HISS": {"Si": {"valence": 0.0, "conduction": 1.41}, "amorphous SiO₂": {"valence": -4.09, "conduction": 4.45}}, "TASK": {"Si": {"valence": 0.0, "conduction": 1.0}, "amorphous SiO₂": {"valence": -3.38, "conduction": 5.12}}, "r²SCAN": {"Si": {"valence": 0.0, "conduction": 0.76}, "amorphous SiO₂": {"valence": -3.02, "conduction": 3.34}}, "G₀W₀ from HSE06, in the bulk crystal, on HSE06's scale, with no like correction to the defect's levels": {"known_error": "G₀W₀'s edges aren't shown to be better than the hybrids'. It has no vertex terms or vibrations, its gap of Si is 1.41 eV, or 26% over the 1.12 measured at room temperature, and a start from r²SCAN made seven crystals' gaps 6 to 15% narrower.", "Si": {"valence": -0.55, "conduction": 0.86}}}, "binding_energy_eV": {"against a free F atom": {"with both in charge 0": {"HSE06": 5.29, "HISS": 5.41, "r²SCAN": 5.48}, "at the valence edge": {"HSE06": 5.13, "HISS": 5.17, "r²SCAN": 5.48}, "at mid-gap": {"HSE06": 5.29, "HISS": 5.41, "r²SCAN": 5.48}, "at the conduction edge": {"HSE06": 5.29, "HISS": 5.41, "r²SCAN": 5.48}}, "against interstitial F, as found at one place 7.8 Å into the Si": {"at the valence edge, where HSE06 gives that the charge +1": {"HSE06": 2.04, "r²SCAN": 2.41}, "at mid-gap, where HSE06 gives that the charge +1": {"HSE06": 2.76, "r²SCAN": 2.79}, "at the conduction edge, where HSE06 gives that the charge −1": {"HSE06": 2.7, "r²SCAN": 2.79}}}, "reaction_energy_at_mid-gap_eV": {"exchanging atoms with F₂ molecules": {"HSE06": -4.51, "HISS": -4.76, "r²SCAN": -4.63}, "from HF, giving off 1/2 H₂": {"HSE06": -1.61, "HISS": -1.72, "r²SCAN": -1.81}}, "effect on the gap of Si": {"bare, it has a deep level in the gap; with the passivant, it is neutral across the gap": ["HSE06", "HISS"], "bare, it is neutral across the gap; with the passivant, it is neutral across the gap": ["r²SCAN"]}, "lowest_held_charges_as_the_Fermi_level_rises_through_that_gap": {"bare": {"HSE06": ["+1", "0"], "HISS": ["+1", "0"], "TASK": ["0", "−1"], "r²SCAN": ["0"]}, "passivated": {"HSE06": ["0"], "HISS": ["0"], "r²SCAN": ["0"]}}, "charge_transition_levels_eV": {"bare": {"+1/0": {"HSE06": 0.16, "HISS": 0.24, "TASK": -0.1, "r²SCAN": -0.07}, "0/−1": {"HSE06": 1.13, "HISS": 1.46, "TASK": 0.97, "r²SCAN": 0.88}}, "passivated": "No deep level was found."}, "agreement_of_the_functionals": {"spread_of_the_binding_energy_at_mid-gap": "0.19 eV, or 4% of HSE06's binding energy", "all_give_the_reaction_with_the_elements_one_sign": true, "all_give_one_effect_on_the_gap": false}, "bare_at_mid-gap_in_HSE06": [{"charge": "0", "net_spin_moment_mu_B": 1, "atoms": [{"atom": "Si2", "bonds_angstrom": {"Si24": 2.294, "Si5": 2.327, "Si10": 2.329}, "bond_angles_degrees": [113.5, 113.9, 115.8], "iao_charge": -0.12, "iao_charge_in_the_clean_stack": -0.02}], "largest_move_of_a_host_atom_angstrom": {"within 5 Å": 0.09, "beyond": 0.03}, "hirshfeld_spins": {"Si2": 0.54}, "hyperfine_couplings_MHz": [{"atom": "Si2", "isotope": "Si-29", "isotropic": -220.5, "principal_values": [-360.6, -151.1, -149.6]}, {"atom": "Si34", "isotope": "Si-29", "isotropic": -39.4, "principal_values": [-48.9, -35.2, -34.2]}, {"atom": "Si21", "isotope": "Si-29", "isotropic": -35.8, "principal_values": [-43.2, -32.9, -31.4]}, {"atom": "Si24", "isotope": "Si-29", "isotropic": 15.1, "principal_values": [13.6, 14.6, 17.1]}], "localised_orbitals": [{"eV": -0.01, "spin": "up", "filling": 1.0, "share_on_the_near_atoms": 0.66, "largest_shares": {"Si2": 0.34}}, {"eV": 1.4, "spin": "down", "filling": 0.0, "share_on_the_near_atoms": 0.64, "largest_shares": {"Si2": 0.33}}], "included_correction_for_periodic_images_eV": 0.0}], "passivated_in_HSE06": [{"charge": "0", "net_spin_moment_mu_B": 0, "atoms": [{"atom": "F232", "bonds_angstrom": {"Si2": 1.617}, "iao_charge": -0.54}, {"atom": "Si2", "bonds_angstrom": {"F232": 1.617, "Si24": 2.308, "Si10": 2.344, "Si5": 2.349}, "bond_angles_degrees": [101.8, 105.0, 108.0, 112.8, 113.8, 114.2], "iao_charge": 0.51, "iao_charge_in_the_clean_stack": -0.02}], "new_bonds_angstrom": {"Si2–F232": 1.62}, "largest_move_of_a_host_atom_angstrom": {"within 5 Å": 0.11, "beyond": 0.09}, "included_correction_for_periodic_images_eV": 0.0, "near_atoms_angstrom": {"Si2": [0.52, -0.06, 0.61], "F232": [-0.52, 0.06, -0.61], "Si10": [1.8, 1.89, 0.34], "Si24": [-0.78, -0.08, 2.52], "Si5": [1.75, -2.04, 0.33], "O185": [1.29, -0.08, -2.69], "O173": [-2.07, -2.1, -0.65], "O198": [2.2, 1.92, -1.27], "O174": [-2.36, 2.05, -0.98], "Si153": [1.34, 1.52, -2.6], "O231": [2.24, -2.07, -1.26], "O217": [-0.16, 2.14, -2.53], "O218": [-0.12, -2.22, -2.5], "Si145": [1.39, -1.67, -2.6], "Si18": [-2.1, 1.84, 2.38], "Si135": [-1.24, -3.02, -1.68], "Si144": [-1.3, 2.99, -1.76], "Si7": [-3.31, 1.86, 0.35], "Si3": [-3.27, -2.02, 0.47]}}], "run_times": ["r²SCAN relaxation in our DFT code, 25 runs (230 to 232 atoms): 48 to 547 s each on 16 vCPUs (AMD EPYC, AMD EPYC 9755, Intel Xeon, Intel Xeon 6975P-C).", "search of the defect's forms with the learned potential PET-MAD, 5 runs (230 to 232 atoms): 182 to 400 s each on 16 vCPUs (AMD EPYC, Intel Xeon).", "r²SCAN single point with a search for lower states in our DFT code, 6 runs (230 to 232 atoms): 91 to 160 s each on 16 vCPUs (AMD EPYC, Intel Xeon).", "r²SCAN rough single points on the proposed forms in our DFT code, 7 runs (230 to 232 atoms): 34 to 203 s each on 16 vCPUs (AMD EPYC, Intel Xeon, Intel Xeon 6975P-C).", "HSE06 relaxation in our DFT code, 8 runs (230 to 232 atoms): 171 to 1,931 s each on 16 vCPUs (AMD EPYC, Intel Xeon).", "HSE06 single point with a search for lower states in our DFT code, 2 runs (231 atoms): 35 to 36 s each on one H100.", "HSE06 single point with a search for lower states in our DFT code, 3 runs (230 atoms): 28 to 33 s each on one H200.", "HISS single point with a search for lower states in our DFT code, 3 runs (230 atoms): 44 to 73 s each on one H200.", "HISS single point with a search for lower states in our DFT code, 2 runs (231 atoms): 44 to 59 s each on one H100.", "TASK single point with a search for lower states in our DFT code, 4 runs (230 to 231 atoms): 85 to 153 s each on 16 vCPUs (AMD EPYC).", "r²SCAN relaxation in our DFT code, 2 runs (231 atoms): 10 to 13 s each on one H100.", "relaxations with a learned potential, and not DFT, 6 runs (231 to 232 atoms): 3 to 9 s each on one shared H100.", "r²SCAN single point with a search for lower states in our DFT code (231 atoms): 11 s on one H100.", "HSE06 relaxation in our DFT code (231 atoms): 15 s on one H100.", "HSE06 single point with a search for lower states in our DFT code, 3 runs (232 atoms): 787 to 1,028 s each on 32 vCPUs (AMD EPYC 9755, Intel Xeon)."]}